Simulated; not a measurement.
{"formula": "CaPtIrO6", "space_group": "P-31c", "property": "lattice thermal conductivity", "of": {"temperature_K": 600}, "method": {"name": "the phonons' Boltzmann equation with three-phonon, four-phonon and isotope scattering but none by spins, and wave-like tunnelling between branches, on forces from r²SCAN", "program": "The DFT code, phono3py 4.13 and FourPhonon 1.3, with our own scripts for the force constants", "known_error": "In our test of r²SCAN near 300 K on 44 crystals that are bonded in three dimensions, it lay typically 13% above single crystals' measured values and 50% above polycrystals', and one in ten was off by a factor of 2. None of those was a metal or a magnet, or held hydrogen."}, "notes": ["The crystal is taken as perfectly ordered, and any mixing of its elements on one kind of site, as in a solid solution, would usually lower the conductivity, and greatly if their masses differ widely.", "The conductivity is a mean over directions, for the perfect lattice as it is at 0 K, whether or not that survives to this temperature.", "The force constants were fitted to the forces in 76 randomly displaced supercells, with Born charges found by perturbation theory with PBEsol+U, on the crystal as relaxed in that, with a U of 2.5 eV on Ir.", "The forces are those of the antiferromagnetic state that was calculated, at 0 K. Heat that the spins carry is left out, and so is their scattering of phonons. That scattering would lower the lattice's part, above all where the spins are disordered. In our test at 300 K, MnF₂, MnO and MnTe, and NiO and Fe₂O₃ with a U, came out at 0.7 to 1.4 times their measured conductivities, but Cr₂O₃ at 3.4 times.", "The strongest bonds set the cubic forces' share, which says little of a loosely held atom.", "The carriers' medians are weighted by the heat that each mode carries, and that of the free path needn't be the product of the other two. These medians follow whichever modes still carry the heat, so more scattering can raise them.", "The carriers' speed along a direction is only its part that way, and the figures that name no direction are of the mean.", "Branches are counted from the lowest at each wavevector.", "The phonons' mesh has 405 wavevectors, and a listed mode's share of the heat is that of all its equivalent wavevectors together. The modes nearest Γ also stand for the longer waves that the mesh misses, so their shares, and those of the lowest frequencies, depend on the mesh.", "Tunnelling between branches is in the conductivity, and is left out of the shares of the heat and of the medians.", "The heat capacity and the diffusivity too are the vibrations' alone.", "Wavevectors q are in the reciprocal axes of the conventional cell.", "The values leave out spin–orbit coupling.", "The remaining notes are on the crystal's structure and ground state.", "The magnetic orders were compared without spin–orbit coupling, which is strong on Ir, and can change which is lowest.", "r²SCAN can choose the wrong magnetic order, or give one to a crystal that really has none."], "caution": "The crystal's structure or ground state is in some doubt; see the notes after the results.", "values": {"conductivity_W_per_m_K": 5.9, "conductivity_by_axis_W_per_m_K": {"a": 7.7, "b": 7.7, "c": 2.2}, "isotopically_pure_conductivity_W_per_m_K": 5.9, "conductivity_in_100_nm_grains_W_per_m_K": 4.7, "conductivity_by_axis_within_one_100_nm_grain_W_per_m_K": {"a": 6.3, "b": 6.3, "c": 1.7}, "frequency_below_which_heat_is_carried_in_100_nm_grains_cm-1": {"50%": 92, "90%": 170}, "percent_of_heat_by_the_lowest_three_branches_in_100_nm_grains": 36, "lattice_thermal_diffusivity_mm2_per_s": 2.0, "isochoric_heat_capacity_MJ_per_m3_K": 2.95, "heat_carriers": {"median_free_path_nm": 16, "median_speed_km_per_s": 2.4, "median_lifetime_ps": 6.5, "percent_of_heat_capacity_that_carries_half_the_heat": 3.0}, "heat_carriers_along_the_best_direction": {"median_speed_km_per_s": 2.1, "median_lifetime_ps": 6.4, "percent_of_heat_capacity_that_carries_half_the_heat": 1.8}, "heat_carriers_along_the_worst_direction": {"median_speed_km_per_s": 1.3, "median_lifetime_ps": 7.8, "percent_of_heat_capacity_that_carries_half_the_heat": 0.61}, "frequency_below_which_heat_is_carried_cm-1": {"50%": 88, "90%": 155}, "percent_of_heat_by_frequency_cm-1": {"0 to 25": 7, "25 to 50": 17, "50 to 75": 17, "75 to 100": 18, "100 to 125": 18, "125 to 150": 13, "150 to 175": 3, "175 to 200": 2, "200 to 225": 3, "over 225": 3}, "percent_of_heat_by_branch": {"1": 12, "2": 12, "3": 18, "4": 4, "5": 15, "6": 13, "7 to 54": 26}, "modes_that_carry_the_most_heat": [{"branch": 3, "at": "q = (1/9, 0, 0)", "equivalent_wavevectors": 6, "frequency_cm-1": 45, "speed_km_per_s": 5.4, "lifetime_ps": 23, "percent_of_heat": 6.2}, {"branch": 3, "at": "q = (1/9, 0, 1/5)", "equivalent_wavevectors": 12, "frequency_cm-1": 51, "speed_km_per_s": 4.7, "lifetime_ps": 8.5, "percent_of_heat": 2.9}, {"branch": 1, "at": "q = (1/9, 0, 1/5)", "equivalent_wavevectors": 12, "frequency_cm-1": 24, "speed_km_per_s": 2.2, "lifetime_ps": 29, "percent_of_heat": 2.1}, {"branch": 2, "at": "q = (1/9, 0, 1/5)", "equivalent_wavevectors": 12, "frequency_cm-1": 28, "speed_km_per_s": 2.6, "lifetime_ps": 19, "percent_of_heat": 1.8}, {"branch": 2, "at": "q = (1/9, 0, 0)", "equivalent_wavevectors": 6, "frequency_cm-1": 23, "speed_km_per_s": 2.8, "lifetime_ps": 22, "percent_of_heat": 1.6}, {"branch": 5, "at": "q = (1/9, 1/9, 0)", "equivalent_wavevectors": 6, "frequency_cm-1": 77, "speed_km_per_s": 5.0, "lifetime_ps": 8.4, "percent_of_heat": 1.4}, {"branch": 3, "at": "q = (0, 0, 1/5)", "equivalent_wavevectors": 2, "frequency_cm-1": 25, "speed_km_per_s": 3.5, "lifetime_ps": 40, "percent_of_heat": 1.3}, {"branch": 6, "at": "q = (2/9, 0, 1/5)", "equivalent_wavevectors": 12, "frequency_cm-1": 89, "speed_km_per_s": 4.4, "lifetime_ps": 5.8, "percent_of_heat": 1.3}], "heat_capacity_weighted_anharmonic_linewidth_percent_of_frequency": 2.0, "cubic_forces_at_classical_thermal_displacements_percent_of_harmonic": 20, "four_phonon_percent_of_heat_carrying_phonons_scattering": 9, "tunnelling_percent_of_conductivity": 6}, "structure": {"cell": {"a": 5.213, "c": 9.876}, "sites": [["Ca", "2b", 0, 0, 0], ["Pt", "2c", "1/3", "2/3", 0.25], ["Ir", "2d", "2/3", "1/3", 0.25], ["O", "12i", 0.0083, 0.3682, 0.6434]], "relaxed_in": "r²SCAN", "starting_structure": "a calculated one from the Alexandria database"}, "ground_state": {"method": "r²SCAN", "program": "dft", "energy_above_hull_meV_per_atom": 11, "magnetic_order": "antiferromagnetic"}, "notes_on_the_results": {"notes": ["The conductivity would be 10% higher without four-phonon scattering, and unchanged in the relaxation-time approximation.", "Our own correction for the longest sound waves, which phono3py's mesh samples poorly, gives 8% of the conductivity.", "The grains' walls are taken to scatter every phonon. The conductivity in grains includes 0.38 W/(m K) of tunnelling, which was calculated again with the walls' scattering added to the modes' widths. The values by axis within one grain include tunnelling.", "Tunnelling isn't calculated again for the mean values without four-phonon scattering and with one isotope of each element, but is held at 0.38 W/(m K).", "By the fitted force constants, the lowest optical mode at Γ is 59 cm⁻¹, moving the atoms mostly perpendicular to c, with 42% of its kinetic energy on Pt, 40% on Ir and 18% on O; and the lowest mode of the waves that double the cell, at A, is 40 cm⁻¹, moving the atoms mostly perpendicular to c, with 39% of its kinetic energy on Pt, 38% on Ir and 18% on O. A mode can be low because its atoms are heavy, so these shares needn't show which atom is held most loosely.", "A separate calculation of its harmonic spectrum, by frozen waves, found no imaginary mode at its own wavevectors.", "The remaining notes are on the crystal's structure and ground state.", "Without a U, the gap in r²SCAN of a compound with moments on an open d shell can be several times too narrow."]}, "run_times": {"this_property": ["Drawing of randomly displaced supercells: 2 s on 4 vCPUs (AMD EPYC).", "r²SCAN single point, 82 runs (spin-polarised): from 14 s (54 atoms, 2×2×2 k-mesh) to 53 s (90 atoms, 8 k-points) on 16 vCPUs (AMD EPYC), summing to 44 min.", "PBEsol+U single point, 10 runs (18 atoms, spin-polarised): from 9 s (32 k-points, light settings) to 35 s (48 k-points) on 4 vCPUs (AMD EPYC), summing to 3.3 min.", "PBEsol+U search for the lowest filling of the orbitals, 2 runs (18 atoms, 12 k-points, spin-polarised, light settings): 7 to 8 s each on 4 vCPUs (AMD EPYC).", "PBEsol+U relaxation (18 atoms, 108 k-points, spin-polarised, 6 steps): 19 s on 16 vCPUs (AMD EPYC).", "PBEsol+U single point with band energies (18 atoms, 196 k-points, bands at 73 k-points, spin-polarised): 22 s on 16 vCPUs (AMD EPYC).", "PBEsol+U single point with band energies (18 atoms, 196 k-points, bands at 9 k-points, spin-polarised): 33 s on 4 vCPUs (AMD EPYC).", "PBEsol+U DFPT permittivity and Born charges with their ground state (18 atoms, 196 k-points, further k-points of its own for the field's response, spin-polarised): 77 s on 16 vCPUs (AMD EPYC).", "phono3py and FourPhonon, phonon Boltzmann transport with three-phonon scattering and randomly sampled four-phonon processes, after a fit of force constants to given forces (18 atoms, 405 three-phonon q-points): 4.1 min on 16 vCPUs (AMD EPYC).", "Together these used 14 vCPU-hours."]}}